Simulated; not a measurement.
{"formula": "TeSe5", "space_group": "C2", "property": "point defect", "of": {"defect": "P on Se's site", "site": ["Se", "2b", 0, 0.9516, 0.5]}, "method": {"name": "r²SCAN+rVV10 supercell at one k-point, searched from several starting structures in PBEsol, corrected for its size, and set against HSE06's band edges", "program": "VASP 6.6.1, with our DFT code for the band edges and the permittivity, and pydefect 0.10.1 for the correction", "known_error": "Twenty-four acceptors' levels were 0.26 eV from measured ones on average, and mostly too deep; formation energies were 0.5 eV off for Schottky and Frenkel pairs, nearly all in halides, and a like calculation of neutral oxygen vacancies was 0.8 eV off."}, "notes": ["Charges from +1 to −1 were calculated, in a supercell of 48 atoms whose images lie 11.4 Å apart. There, at one mean-value k-point, away from Γ, VASP relaxed eleven defect structures with PBEsol, and then, with r²SCAN+rVV10, the best at each charge that the defect held. A relaxation stops, often at its first step in the second functional, once it is predicted to gain under 4 meV more in the first or 8 meV in the second, and that gain is counted. One that runs out of steps may have up to 50 meV left. The size correction (after Kumagai and Oba) uses a static permittivity of 12.1 to 19.0 by axis. Of three sites it is on the one that is lowest at a charge of −1, by 0.11 and 0.17 eV in PBEsol. Its other charges were started only there, and on another site its levels may differ. Of the five sites that Se has, only three were calculated.", "The remaining notes are on the crystal's structure and ground state.", "Without spin–orbit coupling, a narrow gap in r²SCAN+rVV10 of a compound of Sb, Te, Hg or Tl can be too wide as well as too narrow."], "caution": "Some of these results are doubtful; see the notes after them.", "values": {"host_band_gap_eV": 1.38, "stable_charges": [1, -1], "transition_levels": [{"charges": "+1/-1", "above_valence_band_eV": null, "below_conduction_band_eV": null}], "formation_energy_with_fermi_level_at_valence_band_top_eV": {"+1": null, "-1": 1.48}, "formation_energy_with_fermi_level_in_mid_gap_eV": 0.79, "growth_for_these_energies": {"favours_the_defect": "most", "chemical_potentials_from_elements_at_0_K_eV": {"P": -0.31, "Se": 0.0}, "in_equilibrium_with": ["elemental Se", "solid TeSe₂ from the Materials Project", "solid P₂TeSe₆ (structure by analogy)"]}}, "structure": {"cell": {"a": 7.542, "b": 4.278, "c": 10.382, "beta": 90.66}, "sites": [["Te", "2a", 0, 0, 0], ["Se", "2b", 0, 0.9516, 0.5], ["Se", "4c", 0.1146, 0.6126, 0.3391], ["Se", "4c", 0.1149, 0.6164, 0.824]], "relaxed_in": "r²SCAN+rVV10", "starting_structure": "a calculated one, made by putting other elements into a structure from the Materials Project or the Crystallography Open Database and relaxing it with the learned potential PET-OMat"}, "ground_state": {"method": "r²SCAN+rVV10", "program": "our DFT code", "energy_above_hull_meV_per_atom": 1, "magnetic_order": "none"}, "notes_on_the_results": {"notes": ["Aligned by the mean electrostatic potential, HSE06's valence-band top lies 0.20 eV below r²SCAN+rVV10's, and its conduction-band bottom 0.27 eV above r²SCAN+rVV10's, whose gap is 0.90 eV with the supercell's settings. These values leave out spin–orbit coupling, which narrows the ground state's gap by 0.03 eV. Unless it is said below, a deep level stays put while those edges move, so its depth changes by that edge's shift.", "At a charge of −1, it has 3 Se at 2.30 to 2.63 Å, where Se had 2 Se at 2.38 Å. At a charge of +1, it has 3 Se at 2.31 to 2.35 Å, where Se had 2 Se at 2.38 Å, and 2 Se atoms have moved 0.8 to 0.9 Å off their sites.", "These energies put the crystal 1 meV per atom above its competing phases of other formulas, which is within the functional's error, so it is taken as level with them, which narrows the chemical potentials' range or fixes them.", "These numbers aren't settled, and are only for information. With the Fermi level at the valence-band top, the formation energy came out at 0.75 eV at a charge of +1. Counted from the valence-band top, the runs put the level (+1/−1) at 0.37 eV.", "The energy at a charge of +1 and the levels beside it aren't settled, since they turn on whether one of its orbitals shifts with a band edge from r²SCAN to HSE06. Only the nearest neighbours are listed, so longer bonds may be left out.", "The remaining notes are on the crystal's structure and ground state.", "The crystal's relaxation began in space group P1 with 6 atoms in the primitive cell, and ended within 0.03 Å of the higher symmetry of space group C2."]}, "run_times": {"this_property": ["Our DFT code, r²SCAN single point, 2 runs (6 atoms): 14 s (60 k-points) and 28 s (252 k-points) on 4 vCPUs (Intel Xeon).", "Our DFT code, r²SCAN single point with band energies, 5 runs (6 atoms): from 8 s (60 k-points, bands at 15 k-points) to 53 s (60 k-points, bands at 166 k-points) on 4 vCPUs, summing to 2.1 min.", "Our DFT code, HSE06 single point with band energies (6 atoms, 96 k-points, bands at 7 k-points): 2.3 min on 16 vCPUs (Intel Xeon).", "Our DFT code, r²SCAN DFPT Γ-point phonons, permittivity and Born charges with their ground state (6 atoms, 168 k-points, 1,014-point k-mesh for the density and further k-points of its own for the field's response): 5.0 min on 16 vCPUs (Intel Xeon).", "pydefect, finite-size charge corrections, 10 runs: 2 to 3 s each on 4 vCPUs (AMD EPYC), summing to 22 s.", "Its runs, timed or not, include those on the perfect crystal, and any on an element, but not those behind its hull of competing phases."]}}